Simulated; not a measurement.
{"formula": "CsHgNiCl6", "space_group": "C2", "property": "magnetic ground state among collinear orders", "method": {"name": "r²SCAN+U+rVV10 (U = 2.4 eV on Ni)", "program": "dft", "known_error": "On oxides and halides with a U in our tests, it told rightly whether a magnet has a net moment or is an antiferromagnet in 158 of 184, missed measured ordered moments by 0.3 μB on average, and gave an order to 10 of 11 that really have none."}, "notes": ["The moments are spins alone, and a site's is that within a sphere whose radius is about 0.4 of its atom's shortest bond.", "A label such as Cl1 counts that element's sites, in the structure's order.", "The values with spin–orbit coupling rest on a further run, with no atom moved and the spins started along c. All the others leave it out.", "The ground state's two gaps alone don't show whether spin–orbit coupling has inverted the bands.", "In our tests on five chlorides and bromides, the gap in r²SCAN with a U was up to 1.5 eV too narrow."], "caution": "Some of these results are doubtful; see the notes after them.", "values": {"magnetic_order": "antiferromagnetic", "kind_of_order_is_decided_in_this_method": false, "net_moment_μB_per_formula_unit": 0.0, "site_moments_μB": {"Hg": [0.12, -0.12], "Ni": [1.62, -1.62], "Cl1": [0.11, -0.11], "Cl2": [0.03, -0.03], "Cl3": [0.15, -0.15, 0.06, -0.06]}, "with_spin_orbit": {"sizes_of_spin_moments_μB": {"Ni": 1.63, "Cl": {"from": 0.02, "to": 0.15}}}, "without_it_on_the_same_k_points": {"sizes_of_spin_moments_μB": {"Ni": 1.62, "Cl": {"from": 0.02, "to": 0.15}}}, "list_of_orders": [{"order": "the ground state's order (spins opposed in half of the Ni–Ni pairs at 6.33 Å and none at 7.77 Å)", "energy_meV_per_magnetic_atom": -1.2}, {"order": "spins opposed in half of the Ni–Ni pairs at 6.33 Å and all at 7.77 Å", "energy_meV_per_magnetic_atom": -1.2}, {"order": "spins opposed in all of the Ni–Ni pairs at 6.33 Å and all at 7.77 Å", "energy_meV_per_magnetic_atom": -0.3}, {"order": "spins opposed in all of the Ni–Ni pairs at 6.33 Å and none at 7.77 Å", "energy_meV_per_magnetic_atom": -0.2}, {"order": "parallel spins", "energy_meV_per_magnetic_atom": 0}]}, "structure": {"cell": {"a": 6.715, "b": 10.731, "c": 7.775, "beta": 92.65}, "sites": [["Cs", "2a", 0, 0, 0], ["Hg", "2b", 0, 0.6797, 0.5], ["Ni", "2b", 0, 0.336, 0.5], ["Cl", "4c", 0.1303, 0.4976, 0.6824], ["Cl", "4c", 0.1626, 0.1987, 0.6931], ["Cl", "4c", 0.2055, 0.8335, 0.6754]], "relaxed_in": "r²SCAN+U+rVV10 (U = 2.4 eV on Ni)", "starting_structure": "a calculated one from the Alexandria database"}, "ground_state": {"method": "r²SCAN+U+rVV10", "program": "dft", "energy_above_hull_meV_per_atom": 130}, "notes_on_the_results": {"notes": ["By their coarse meshes of k-points, the list's energies can be several meV off.", "The magnetic order is undecided, since the lowest states are too close to rank with confidence. One of them has a net moment of 1.0 μB per formula unit, and the values are for another. Spins are opposed in half of the Ni–Ni pairs at 6.33 Å and in all at 6.71 Å. The spins form alternating (110) layers, 5.7 Å apart.", "This is the lowest state found from 12 collinear starts. The list's distances and energies, per Ni, are from rougher runs with fewer k-points, on the structure relaxed from parallel spins. With the full k-points, and relaxed only where that promised a gain, this state lies 1.0 meV per Ni below parallel spins. The gap depends on the order: in r²SCAN+U+rVV10 and on the same k-points, another state, with a net moment of 1.0 μB per formula unit, has a gap that is 0.11 eV narrower. The list leaves out further states, from +0.2 up.", "The electrons with a U may settle in several states, and this is the lowest that a search found in this cell."]}}